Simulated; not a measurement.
{"formula": "Pd8SnP2", "space_group": "C2/m", "property": "Bader charges", "method": {"name": "r²SCAN, with Bader's analysis of the density", "program": "our DFT code", "known_error": "In our tests on over 100 crystals, our DFT code's and VASP's mean charges of an element differed by 0.01 e in the median, and by about 0.3 e at most, in perchlorates, where our DFT code's match a calculation with all the electrons."}, "notes": ["A Bader charge is not an oxidation state: in a salt it's usually smaller, and in an alloy it also counts how the atoms share the space.", "Our own script averages the atoms' charges, and gives any maximum of the density on a bond between two like atoms of a non-metal or metalloid to those atoms.", "Electrons between the atoms, as in an electride, count as an atom's unless the density has a maximum there.", "The values leave out spin–orbit coupling."], "structure": {"cell": {"a": 7.372, "b": 10.797, "c": 4.377, "beta": 104.65}, "sites": [["Pd", "4g", 0, 0.2485, 0], ["Pd", "4i", 0.3818, 0, 0.1899], ["Pd", "8j", 0.1949, 0.1315, 0.5907], ["Sn", "2a", 0, 0, 0], ["P", "4h", 0, 0.3228, 0.5]], "relaxed_in": "r²SCAN", "starting_structure": "a calculated one from the Alexandria database"}, "values": {"mean_charges_e": {"Pd": -0.11, "Sn": 0.76, "P": 0.06}, "mean_basin_volumes_Å3": {"Pd": 16.0, "Sn": 16.5, "P": 12.1}}, "ground_state": {"method": "r²SCAN", "program": "our DFT code", "energy_above_hull_meV_per_atom": 21, "magnetic_order": "none"}, "run_times": {"this_property": ["Our DFT code, r²SCAN single point with Bader charges (11 atoms, 588 k-points): 26 s on 16 vCPUs (AMD EPYC)."]}}